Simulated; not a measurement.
{"formula": "C16H10CdN6S2", "space_group": "P-1", "property": "lattice thermal conductivity", "of": {"temperature_K": 300}, "method": {"name": "the phonons' Boltzmann equation with three-phonon, four-phonon and isotope scattering, and wave-like tunnelling between branches, on forces from r²SCAN+rVV10", "program": "The DFT code, phono3py 4.13 and FourPhonon 1.3, with our own scripts for the force constants", "known_error": "In our tests near 300 K, some in PBEsol, crystals that were too anharmonic for this method or had imaginary modes came out at 0.3 to 4 times the measured value."}, "notes": ["An element's sites are numbered in the order in which the structure lists them.", "Wavevectors q are in the reciprocal axes of the conventional cell.", "The remaining notes are on the crystal's structure and ground state.", "The gap in r²SCAN+rVV10 is typically 20 to 30% too narrow, by our tests."], "caution": "Some of these results are doubtful; see the notes after them.", "values": {"conductivity_W_per_m_K": null}, "structure": {"cell": {"a": 5.862, "b": 7.408, "c": 9.184, "alpha": 89.78, "beta": 74.81, "gamma": 87.78}, "sites": [["Cd", "1a", 0, 0, 0], ["C", "2i", 0.0772, 0.2332, 0.4661], ["C", "2i", 0.1335, 0.7229, 0.4276], ["C", "2i", 0.1524, 0.7933, 0.2829], ["C", "2i", 0.2472, 0.1276, 0.5106], ["C", "2i", 0.3229, 0.6111, 0.4637], ["C", "2i", 0.3277, 0.5859, 0.6142], ["C", "2i", 0.4643, 0.2173, 0.0698], ["C", "2i", 0.4988, 0.5236, 0.3501], ["N", "2i", 0.0191, 0.1079, 0.7525], ["N", "2i", 0.2213, 0.0675, 0.6504], ["N", "2i", 0.3578, 0.8489, 0.9162], ["H", "2i", 0.1123, 0.2793, 0.3506], ["H", "2i", 0.1994, 0.656, 0.7048], ["H", "2i", 0.3112, 0.7723, 0.192], ["H", "2i", 0.4137, 0.0892, 0.4302], ["H", "2i", 0.4986, 0.5368, 0.2327], ["S", "2i", 0.2192, 0.3138, 0.049]], "relaxed_in": "r²SCAN+rVV10", "starting_structure": "a measured one from the Crystallography Open Database"}, "ground_state": {"method": "r²SCAN+rVV10", "program": "dft", "energy_above_hull_meV_per_atom": 286, "magnetic_order": "none"}, "notes_on_the_results": {"notes": ["The conductivity isn't settled, since the calculation gives its phonons a mean width of 9.5% of their frequencies, which is too wide for the method, whose limit is 8%. That width may be the method's error, since the crystal has stiff bonds, with phonons up to 3205 cm⁻¹, and where such bonds swing, as in a molecular ion, this method can overstate four-phonon scattering. Without four-phonon scattering, whose calculated rates are unsure once they are so high, the mean width would be 1.9%. The fitted force constants give no imaginary phonon.", "Much of the heat would pass by tunnelling between modes, which this method overestimates in a crystal of weakly bound layers, chains or molecules. The solution itself came to 1.56 W/(m K), as a mean over directions. That and the figures below may be far off, and count as no values. In our tests, crystals that were too anharmonic mostly came out at 0.4 to 0.9 times their measured conductivities, but CuI at 4 times. The force constants were fitted to the forces in 142 randomly displaced supercells, with Born charges found by perturbation theory with r²SCAN.", "By direction, the solution came to 2.00 W/(m K) along a, 0.90 along b and 1.75 along c, and its principal values are 0.51, 1.73 and 2.44. The lowest lies 27° from b. The lowest isn't settled, since much of it is tunnelling between modes, which this method overestimates across weakly bound layers or chains.", "The heat capacity is 1.61 MJ/(m³ K). In displacements as large as classical thermal motion's, the cubic forces are 13% of the harmonic ones. The strongest bonds set that figure, which says little of a loosely held atom. Over all the modes, most of which carry little heat, the phonons' widths are on average 9.5% of their frequencies, and would be 1.9% without four-phonon scattering. Four-phonon collisions make 35% of the scattering of those that carry the heat.", "Half of the heat is carried by phonons below 36 cm⁻¹, and nine tenths below 85, in a spectrum that reaches 3205 and whose widest gap runs from 2149 to 3141. Half is carried by free paths of over 13 nm, in modes that hold 0.59% of the heat capacity. Half is carried by phonons that are faster than 2.4 km/s, and half by those that live longer than 4.9 ps. These medians follow whichever modes still carry the heat, so more scattering can raise them.", "By frequency, in steps of 20 cm⁻¹ from zero, the shares of the heat are 15, 44, 20, 11, 3, 2 and 1%, with 5% above 140. By branch, counted from the lowest at each wavevector, the first 6 carry 23, 28, 25, 8, 5 and 1%, and the other 99 together 9%.", "These are the 8 modes with the largest shares of the heat on this mesh of 175 wavevectors, each with its number of equivalent wavevectors, its frequency, speed and lifetime, and their joint share: branch 3 at q = (0, 1/5, 0), ×2, 34 cm⁻¹, 5.2 km/s, 9.1 ps, 7.8%; branch 2 at q = (0, 0, 1/5), ×2, 19 cm⁻¹, 2.9 km/s, 32 ps, 6.2%; branch 2 at q = (1/7, 1/5, 1/5), ×2, 26 cm⁻¹, 4.6 km/s, 8.6 ps, 4.2%; branch 1 at q = (1/7, 1/5, 0), ×2, 20 cm⁻¹, 3.8 km/s, 11 ps, 3.8%; branch 1 at q = (1/7, 0, 0), ×2, 16 cm⁻¹, 2.3 km/s, 19 ps, 2.8%; branch 1 at q = (0, 1/5, 0), ×2, 17 cm⁻¹, 2.1 km/s, 20 ps, 2.7%; branch 3 at q = (0, 0, 1/5), ×2, 36 cm⁻¹, 4.5 km/s, 5.1 ps, 2.4%; branch 3 at q = (1/7, 0, 0), ×2, 44 cm⁻¹, 4.6 km/s, 4.0 ps, 2.3%. The modes nearest Γ also stand for the longer waves that the mesh misses, so their shares, and those of the lowest frequencies, depend on the mesh. The four-phonon rates are sampled at random, so the lifetime and share of a mode that is scattered mostly that way can be far off.", "It would be 45% higher without four-phonon scattering, the same with one isotope of each element, and 1% higher by relaxation times. Tunnelling between modes gives 48% of it, or 0.75 W/(m K), which is left out of the shares of the heat above. Our own correction for the longest sound waves, which phono3py's mesh samples poorly, gives 10% of the conductivity. In grains of 100 nm, whose walls scatter every phonon, it is 1.41 W/(m K), or 90% as much. That includes 0.75 W/(m K) of tunnelling, which was calculated again with the walls' scattering added to the modes' widths. Of the heat in those grains, tunnelling aside, half is carried below 39 cm⁻¹ and nine tenths below 99, and the lowest three branches carry 72%. Tunnelling isn't calculated again for the mean values without four-phonon scattering and with one isotope of each element, but is held at 0.75 W/(m K).", "By the fitted force constants, the lowest optical mode at Γ is 52 cm⁻¹, with 48% of its kinetic energy on C, 30% on Cd and 11% on N; and the lowest mode of the waves that double the cell, at q = (0, 0, 1/2), is 28 cm⁻¹, with 50% of its kinetic energy on Cd, 22% on S, 16% on N (11% on N3) and 12% on C. Under 40 cm⁻¹ the fit can be off by tens of cm⁻¹, and can hide a weak instability. A mode can be low because its atoms are heavy, so these shares needn't show which atom is held most loosely.", "At 300 K its phonons are strongly damped. Heat then also shifts their frequencies, which is left out, and can change the value by a third or more. The widths and the four-phonon share may be too high, and the conductivity too low, since the crystal has stiff bonds, with phonons up to 3205 cm⁻¹, and where such bonds swing, as in a molecular ion, this method can overstate four-phonon scattering. Hydrogen's zero-point motion is large, and its effect on the force constants is left out. In our test, r²SCAN gave LiH 1.5 times its measured conductivity, and NaH 3 times a pressed pellet's.", "A separate calculation of its harmonic spectrum, by frozen waves, found no imaginary mode at its own wavevectors."]}, "run_times": {"this_property": ["Drawing of randomly displaced supercells: 9 s on 4 vCPUs (AMD EPYC).", "r²SCAN+rVV10 single point, 146 runs: from 4 s (140 atoms, 2 k-points) to 28 s (175 atoms, 3 k-points) on 16 vCPUs, summing to 32 min.", "r²SCAN DFPT permittivity and Born charges with their ground state (35 atoms, 48 k-points, further k-points of its own for the field's response): 43 s on 16 vCPUs (Intel Xeon).", "phono3py and FourPhonon, phonon Boltzmann transport with three-phonon scattering and randomly sampled four-phonon processes, after a fit of force constants to given forces (35 atoms, 175 three-phonon q-points): 38 min on 32 vCPUs (Intel Xeon).", "Together these used 29 vCPU-hours."]}}